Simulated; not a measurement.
{"formula": "PbBrCl5", "space_group": "C2/c", "property": "Bader charges", "method": {"name": "r²SCAN+rVV10, with Bader's analysis of the density", "program": "our DFT code", "known_error": "In our tests on over 100 crystals, our DFT code's and VASP's mean charges of an element differed by 0.01 e in the median, and by about 0.3 e at most, in perchlorates, where our DFT code's match a calculation with all the electrons."}, "notes": ["Sites are numbered by element in the order of the structure's list, and are given only where an element's atoms differ by 0.05 e or more.", "A Bader charge is not an oxidation state: in a salt it's usually smaller, and in an alloy it also counts how the atoms share the space.", "Our own script averages the atoms' charges, and gives any maximum of the density on a bond between two like atoms of a non-metal or metalloid to those atoms.", "The values leave out spin–orbit coupling.", "The remaining notes are on the crystal's structure and ground state.", "The gap of a halide in r²SCAN+rVV10 is typically 25 to 35% too narrow, by our tests."], "values": {"mean_charges_e": {"Pb": 1.69, "Br": 0.2, "Cl": -0.38}, "charges_of_unlike_sites_e": {"Cl1": -0.18, "Cl2": -0.43, "Cl3": -0.43}, "mean_basin_volumes_Å3": {"Pb": 20.3, "Br": 33.8, "Cl": 33.3}}, "structure": {"cell": {"a": 10.392, "b": 14.063, "c": 7.478, "beta": 93.2}, "sites": [["Pb", "4e", 0, 0.3819, 0.25], ["Br", "4a", 0, 0, 0], ["Cl", "4e", 0, 0.8939, 0.25], ["Cl", "8f", 0.0987, 0.2789, 0.0421], ["Cl", "8f", 0.1645, 0.475, 0.4055]], "relaxed_in": "r²SCAN+rVV10", "starting_structure": "a calculated one from the Alexandria database"}, "ground_state": {"method": "r²SCAN+rVV10", "program": "our DFT code", "energy_above_hull_meV_per_atom": 128, "magnetic_order": "none"}, "notes_on_the_results": {"notes": ["The basins leave out 19% of the cell, where the density is under 0.001 electrons per bohr³."]}, "run_times": {"this_property": ["Our DFT code, r²SCAN+rVV10 single point with Bader charges (14 atoms, 80 k-points): 12 s on 16 vCPUs (Intel Xeon)."]}}